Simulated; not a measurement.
{"formula": "AgMnBrCl6", "space_group": "C2", "property": "band gap", "method": {"name": "HSE06, without phonons or spin–orbit coupling", "program": "dft", "known_error": "In our tests on 44 magnetic insulators of 3d metals, HSE06 missed the measured gap, mostly an edge of absorption, by 0.7 eV on average, and was usually too wide."}, "notes": ["Whether the gap is direct is judged in the zone of the magnetic cell, which is twice as large as the crystal's primitive cell and folds its bands.", "HSE06 can hold up moments and open a false gap in a compound that is really a metal, as many with one d electron or a mixed valence are.", "The remaining notes are on the crystal's structure and ground state.", "r²SCAN+U+rVV10 can choose the wrong magnetic order, or give one to a crystal that really has none."], "values": {"band_gap_eV": 1.09, "gap_type": "indirect", "least_direct_gap_eV": 1.17, "sizes_of_the_largest_moments_within_atomic_spheres_μB": {"Mn": 3.75, "Ag": 0.4, "Cl": 0.17}}, "structure": {"cell": {"a": 6.578, "b": 10.619, "c": 7.425, "beta": 90.67}, "sites": [["Ag", "2a", 0, 0, 0], ["Mn", "2a", 0, 0.3269, 0], ["Br", "2b", 0, 0.4907, 0.5], ["Cl", "4c", 0.1283, 0.1652, 0.7999], ["Cl", "4c", 0.1307, 0.4983, 0.8013], ["Cl", "4c", 0.198, 0.8328, 0.8425]], "relaxed_in": "r²SCAN+U+rVV10 (U = 1.7 eV on Mn)", "starting_structure": "a calculated one from the Alexandria database"}, "ground_state": {"method": "r²SCAN+U+rVV10", "program": "dft", "energy_above_hull_meV_per_atom": 61, "band_gap_eV": 0.23, "magnetic_order": "antiferromagnetic"}, "run_times": {"this_property": ["HSE06 single point with band energies, 2 runs (18 atoms, 18 k-points, spin-polarised): 95 s (bands at 7 k-points) and 3.0 min (bands at 16 k-points) on 16 vCPUs (Intel Xeon)."]}}